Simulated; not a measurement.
{"formula": "CaGe3", "space_group": "I4/mmm", "property": "Bader charges", "method": {"name": "r²SCAN, with Bader's analysis of the density", "program": "our DFT code", "known_error": "In our tests on over 100 crystals, our DFT code's and VASP's mean charges of an element differed by 0.01 e in the median, and by about 0.3 e at most, in perchlorates, where our DFT code's match a calculation with all the electrons."}, "notes": ["Sites are numbered by element in the order of the structure's list, and are given only where an element's atoms differ by 0.05 e or more.", "A Bader charge is not an oxidation state: in a salt it's usually smaller, and in an alloy it also counts how the atoms share the space.", "Our own script averages the atoms' charges, and gives any maximum of the density on a bond between two like atoms of a non-metal or metalloid to those atoms.", "Electrons between the atoms, as in an electride, count as an atom's unless the density has a maximum there."], "caution": "The crystal's structure or ground state is in some doubt; see the notes after the results.", "values": {"mean_charges_e": {"Ca": 1.37, "Ge": -0.46}, "charges_of_unlike_sites_e": {"Ge1": -0.56, "Ge2": -0.41}, "mean_basin_volumes_Å3": {"Ca": 14.1, "Ge": 23.0}}, "structure": {"cell": {"a": 7.673, "c": 11.296}, "sites": [["Ca", "4d", 0, 0.5, 0.25], ["Ca", "4e", 0, 0, 0.1671], ["Ge", "8i", 0.3337, 0, 0], ["Ge", "16m", 0.1822, 0.1822, 0.3862]], "relaxed_in": "r²SCAN", "starting_structure": "a calculated one from the Materials Project"}, "ground_state": {"method": "r²SCAN", "program": "our DFT code", "energy_above_hull_meV_per_atom": 164, "magnetic_order": "none"}, "notes_on_the_results": {"notes": ["The remaining notes are on the crystal's structure and ground state.", "Learned potentials relaxed some other structures of this formula and put them higher, and DFT didn't calculate them, so one may still be lower."]}, "run_times": {"this_property": ["Our DFT code, r²SCAN single point with Bader charges (16 atoms, 7×7×7 k-mesh): 16 s on 16 vCPUs (AMD EPYC)."]}}